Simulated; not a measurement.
{"formula": "Y2CuIn8", "space_group": "P4/mmm", "property": "plasma frequency and Fermi velocity", "method": {"name": "r²SCAN", "program": "The DFT code and BoltzTraP2 26.3.1", "known_error": "In our tests on 28 metals, its plasma frequencies missed the measured ones by 13% in the median and were mostly too high, most of all in the magnets Fe and FeSn, at 1.7 and 2.6 times the measured."}, "notes": ["BoltzTraP2 interpolated the bands from 3360 irreducible k-points. The sums over the Fermi surface are at 300 K, without spin–orbit coupling. The plasma frequency is Drude's, unscreened. All electrons are taken to have one mean free path λ, which isn't calculated. Correlations that make electrons heavier are left out."], "values": {"plasma_frequency_eV": 4.85, "rms_fermi_velocity_1e5_m_per_s": 7.53, "resistivity_times_mean_free_path_1e-16_ohm_m2": 17.1, "lowest_plasma_frequency_eV": 4.13, "highest_plasma_frequency_eV": 5.17, "resistivity_times_mean_free_path_along_best_axis_1e-16_ohm_m2": 15.6, "resistivity_times_mean_free_path_along_worst_axis_1e-16_ohm_m2": 20.8}, "structure": {"cell": {"a": 4.658, "c": 11.991}, "sites": [["Y", "2g", 0, 0, 0.3123], ["Cu", "1a", 0, 0, 0], ["In", "2e", 0, 0.5, 0.5], ["In", "2h", 0.5, 0.5, 0.3073], ["In", "4i", 0, 0.5, 0.1234]], "relaxed_in": "r²SCAN", "starting_structure": "a calculated one from the Alexandria database"}, "ground_state": {"method": "r²SCAN", "program": "dft", "energy_above_hull_meV_per_atom": 19, "magnetic_order": "none"}, "notes_on_the_results": {"notes": ["The plasma frequency is 5.17 eV in the ab plane and 4.13 along c, with a root mean square of 4.85. On their own k-mesh, these sums have 0.37 states per eV and atom at the Fermi level.", "The resistivity times λ is 15.6 × 10⁻¹⁶ Ω m² in the ab plane and 20.8 along c, with a harmonic mean of 17.1."]}, "run_times": {"this_property": ["r²SCAN single point with band energies (11 atoms, 196 k-points, bands at 40 k-points): 17 s on 4 vCPUs (AMD EPYC).", "r²SCAN single point with band energies, 11 runs (11 atoms, 196 k-points): from 10 s (bands at 92 k-points) to 49 s (bands at 1,680 k-points) on 16 vCPUs, summing to 4.8 min.", "BoltzTraP2, band interpolation and Boltzmann transport, 5 runs (11 atoms, 6 bands): from 9 s (40 irreducible k-points) to 26 s (1,320 irreducible k-points) on 4 vCPUs (AMD EPYC), summing to 74 s.", "BoltzTraP2, band interpolation and Boltzmann transport (11 atoms, 6 bands, 3,360 irreducible k-points): 58 s on 32 vCPUs (Intel Xeon).", "Together these used 1.9 vCPU-hours."]}}